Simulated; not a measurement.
{"formula": "BaSr3S4", "space_group": "Cmmm", "property": "electronic permittivity and Born charges", "method": {"name": "HSE06 perturbation theory, with the ions held, on the structure from r²SCAN+rVV10", "program": "dft", "known_error": "In our tests of HSE06 on 19 crystals without moments, the electronic permittivity was typically 2% from the measured one, and at worst 35% too low."}, "notes": ["The indices and the reflectance, at normal incidence, hold well below the gap and above the vibrations, and the polarisability is by Clausius and Mossotti's relation. A single permittivity is a mean over directions, and the single index and the reflectance follow from the mean electronic permittivity. The principal indices are listed lowest first, and the birefringence is their spread.", "Tensors have x along a and y in the plane of a and b, and a Born tensor is that of the atom at its site's listed position, with a row for each direction of the field. An element's sites are numbered in the structure's order.", "The structure's stability wasn't tested in HSE06.", "The remaining notes are on the crystal's structure and ground state.", "The gap in r²SCAN+rVV10 is typically 20 to 30% too narrow, by our tests."], "values": {"electronic_permittivity": 4.25, "refractive_index": 2.06, "principal_refractive_indices": [2.061, 2.061, 2.063], "birefringence": 0.001, "reflectance_below_the_gap": 0.12, "electronic_polarisability_Å3_per_formula_unit": 28.4, "electronic_permittivity_tensor": [[4.25, 0, 0], [0, 4.25, 0], [0, 0, 4.25]], "born_charges_e": [{"site": "Ba", "mean": 2.55, "tensor": [[2.57, 0, 0], [0, 2.53, 0], [0, 0, 2.53]]}, {"site": "Sr1", "mean": 2.37, "tensor": [[2.36, 0, 0], [0, 2.36, 0], [0, 0, 2.38]]}, {"site": "Sr2", "mean": 2.38, "tensor": [[2.38, -0.01, 0], [-0.01, 2.38, 0], [0, 0, 2.37]]}, {"site": "S1", "mean": -2.43, "tensor": [[-2.46, 0, 0], [0, -2.38, 0], [0, 0, -2.46]]}, {"site": "S2", "mean": -2.4, "tensor": [[-2.38, 0, 0], [0, -2.46, 0], [0, 0, -2.37]]}]}, "structure": {"cell": {"a": 8.655, "b": 12.23, "c": 4.321}, "sites": [["Ba", "2a", 0, 0, 0], ["Sr", "2b", 0.5, 0, 0], ["Sr", "4f", 0.25, 0.25, 0.5], ["S", "4h", 0.2598, 0, 0.5], ["S", "4i", 0, 0.2547, 0]], "relaxed_in": "r²SCAN+rVV10", "starting_structure": "a calculated one from the Alexandria database"}, "ground_state": {"method": "r²SCAN+rVV10", "program": "dft", "energy_above_hull_meV_per_atom": 16, "magnetic_order": "none"}, "run_times": {"this_property": ["HSE06 single point (8 atoms, 16 k-points): 8 s on 16 vCPUs (AMD EPYC).", "HSE06 DFPT permittivity and Born charges with their ground state (8 atoms, 16 k-points, further k-points of its own for the field's response): 53 s on 16 vCPUs (AMD EPYC).", "Together these used 16 vCPU-minutes."]}}